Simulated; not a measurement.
{"formula": "Ni2In3", "space_group": "P-3m1", "property": "core-level shift in X-ray photoemission", "of": {"line": "Ni 2p", "reference": "NiAl, in space group 221"}, "method": {"name": "r²SCAN without spin–orbit coupling, with a core electron lifted to the Fermi level on one atom in a supercell of 40 atoms, and the valence electrons relaxed (ΔSCF). Our own script subtracts the reference crystal's result", "program": "VASP 6.6.1", "known_error": "In our tests on 43 lines of metals it missed the measured shifts by 0.3 eV on average, and Pd's and Pt's in intermetallics were about 0.6 too high."}, "notes": ["A positive shift is a higher binding energy than the reference's. The initial-state part is from the level's depth in the ground state, and the screening part is positive where the hole is screened less well than in the reference. Satellites, vibrations and surfaces are left out.", "The level's depth is from the crystal's own cell, and the screening part from two runs of the supercell with the same settings, with the hole and without. There the hole's atom is a species of its own, and the others may have softer PAW files.", "The reference was calculated at its measured structure."], "structure": {"cell": {"a": 4.384, "c": 5.286}, "sites": [["Ni", "2d", "1/3", "2/3", 0.1414], ["In", "1a", 0, 0, 0], ["In", "2d", "1/3", "2/3", 0.6466]], "relaxed_in": "r²SCAN", "starting_structure": "a measured one from the Crystallography Open Database"}, "values": {"binding_energy_from_the_fermi_level_eV": 852.32, "binding_energy_shift_eV": -0.48, "initial_state_part_eV": -0.46, "screening_part_eV": -0.02, "counted_from": "the Fermi level", "reference_counted_from": "the Fermi level"}, "ground_state": {"method": "r²SCAN", "program": "our DFT code", "energy_above_hull_meV_per_atom": 0, "magnetic_order": "none"}, "run_times": {"this_property": ["VASP, r²SCAN ground state with its core levels, 2 runs: 33 s (2 atoms, 8,788 k-points) and 1.8 min (5 atoms, 1,152 k-points) on 16 vCPUs.", "VASP, r²SCAN ΔSCF core-level binding energy from a ground state and a core-hole run, 2 runs: 3.7 min (32 atoms, 4×4×4 k-mesh) and 25 min (40 atoms, 36 k-points) on 16 vCPUs (AMD EPYC).", "Together these used 8.3 vCPU-hours.", "Its runs, timed or not, include those on its reference."]}}